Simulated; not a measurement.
{"formula": "NiAsO3", "space_group": "P1", "property": "electric field gradients and quadrupole couplings", "method": {"name": "r²SCAN+U (U = 2.4 eV on Ni)", "program": "our DFT code", "known_error": "In our tests on 74 crystals, none a known magnet or with a U, 83 quadrupole couplings lay typically 10% from the measured ones, but small ones can be far off, and in four salts with nearly degenerate d orbitals Fe's Mössbauer splittings were mostly 1.6 to 3 times too large."}, "notes": ["The gradients are for atoms at rest. Vzz is the tensor's principal value of largest size. A coupling is the size of eQVzz/h, for the isotope's tabulated quadrupole moment Q (Stone, IAEA, INDC(NDS)-0833, 2021). A site's number counts its element's sites in the structure's order.", "The gradients are those of the magnetic state, whose order, uneven filling of the orbitals or slight distortion can give a site a gradient or an asymmetry that the structure's symmetry forbids. Where it makes a site's atoms differ, the largest is given. An NQR line leaves out the hyperfine field of that order, which would split it.", "The remaining notes are on the crystal's structure and ground state.", "In our tests on oxides of divalent Mn or Ni, the gap in r²SCAN with a U was mostly too narrow, by up to 1.8 eV.", "r²SCAN+U can choose the wrong magnetic order, or give one to a crystal that really has none."], "caution": "Some of these results are doubtful; see the notes after them.", "structure": {"cell": {"a": 4.609, "b": 5.269, "c": 5.251, "alpha": 100.73, "beta": 96.08, "gamma": 103.76}, "sites": [["Ni", "1a", 0, 0, 0], ["Ni", "1a", 0.0898, 0.3214, 0.5608], ["As", "1a", 0.4008, 0.868, 0.562], ["As", "1a", 0.6367, 0.4897, 0.1022], ["O", "1a", 0.1748, 0.7313, 0.7636], ["O", "1a", 0.2086, 1.0015, 0.3584], ["O", "1a", 0.3166, 0.2761, 0.8984], ["O", "1a", 0.446, 0.562, 0.3995], ["O", "1a", 0.7516, 0.0569, 0.6884], ["O", "1a", 0.8124, 0.2702, 0.2226]], "relaxed_in": "r²SCAN+U (U = 2.4 eV on Ni)", "starting_structure": "a calculated one from the Open Quantum Materials Database"}, "values": {"sites": {"Ni1": {"Vzz_1e21_V_per_m2": 4.25, "asymmetry": 0.03, "isotope": "61Ni", "quadrupole_coupling_size_MHz": 16.6, "highest_NQR_line_MHz": 8.32}, "Ni2": {"Vzz_1e21_V_per_m2": -4.8, "asymmetry": 0.67, "isotope": "61Ni", "quadrupole_coupling_size_MHz": 18.8, "highest_NQR_line_MHz": 10.1}, "As1": {"Vzz_1e21_V_per_m2": 10.7, "asymmetry": 0.36, "Vzz_axis": "towards a neighbouring O", "isotope": "75As", "quadrupole_coupling_size_MHz": 80.7, "highest_NQR_line_MHz": 41.2}, "As2": {"Vzz_1e21_V_per_m2": -28.4, "asymmetry": 0.81, "Vzz_axis": "at 52° to its shortest bond (to O)", "isotope": "75As", "quadrupole_coupling_size_MHz": 213, "highest_NQR_line_MHz": 118}, "O1": {"Vzz_1e21_V_per_m2": 13.1, "asymmetry": 0.6, "isotope": "17O", "quadrupole_coupling_size_MHz": 8.09, "highest_NQR_line_MHz": 2.29}, "O2": {"Vzz_1e21_V_per_m2": 14.1, "asymmetry": 0.55, "isotope": "17O", "quadrupole_coupling_size_MHz": 8.73, "highest_NQR_line_MHz": 2.49}, "O3": {"Vzz_1e21_V_per_m2": 10.3, "asymmetry": 0.64, "isotope": "17O", "quadrupole_coupling_size_MHz": 6.37, "highest_NQR_line_MHz": 1.79}, "O4": {"Vzz_1e21_V_per_m2": 11.8, "asymmetry": 0.98, "isotope": "17O", "quadrupole_coupling_size_MHz": 7.32, "highest_NQR_line_MHz": 1.94}, "O5": {"Vzz_1e21_V_per_m2": 14.2, "asymmetry": 0.61, "isotope": "17O", "quadrupole_coupling_size_MHz": 8.78, "highest_NQR_line_MHz": 2.48}, "O6": {"Vzz_1e21_V_per_m2": 11.2, "asymmetry": 0.7, "isotope": "17O", "quadrupole_coupling_size_MHz": 6.95, "highest_NQR_line_MHz": 1.93}}}, "ground_state": {"method": "r²SCAN+U", "program": "our DFT code", "energy_above_hull_meV_per_atom": 55, "magnetic_order": "antiferromagnetic"}, "notes_on_the_results": {"notes": ["By Löwdin's projections, As1's p orbital along the axis of Vzz holds 0.66 electrons, and the two across it 0.66 each on average; As2's p orbital along the axis of Vzz holds 1.01 electrons, and the two across it 0.59 each on average. These counts move charge from anions to cations, so they compare only between sites with like neighbours, and to about 0.03 electron. In our tests such counts followed large changes of a gradient, but not always those of about 10%.", "The gradient at Ni1 and Ni2 is less sure than the known error says. In our repeats of gradients over 0.3 × 10²¹ V/m² that passed our other checks, our DFT code's and VASP's sizes differed by over a quarter at 17 of 48 sites of Ni and 12 of 44 of Ir, against 4% of all others.", "Where the asymmetry is near 1, Vzz's sign and axis say little."]}, "run_times": {"this_property": ["Our DFT code, r²SCAN+U single point with electric field gradients (20 atoms, 168 k-points, spin-polarised): 72 s on 16 vCPUs (AMD EPYC).", "Our DFT code, r²SCAN+U single point (20 atoms, 168 k-points, spin-polarised): 67 s on 16 vCPUs (AMD EPYC).", "Together these used 37 vCPU-minutes."]}}